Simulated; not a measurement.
{"formula": "Ni2IrSe6", "space_group": "C2/m", "property": "Bader charges", "method": {"name": "r²SCAN+rVV10, with Bader's analysis of the density", "program": "our DFT code", "known_error": "In our tests on over 100 crystals, our DFT code's and VASP's mean charges of an element differed by 0.01 e in the median, and by about 0.3 e at most, in perchlorates, where our DFT code's match a calculation with all the electrons."}, "notes": ["A Bader charge is not an oxidation state: in a salt it's usually smaller, and in an alloy it also counts how the atoms share the space.", "Our own script averages the atoms' charges, and gives any maximum of the density on a bond between two like atoms of a non-metal or metalloid to those atoms.", "Electrons between the atoms, as in an electride, count as an atom's unless the density has a maximum there.", "The values leave out spin–orbit coupling."], "structure": {"cell": {"a": 11.843, "b": 3.608, "c": 7.94, "beta": 96.64}, "sites": [["Ni", "4i", 0.3294, 0, 0.6659], ["Ir", "2a", 0, 0, 0], ["Se", "4i", 0.1429, 0, 0.52], ["Se", "4i", 0.197, 0, 0.1419], ["Se", "4i", 0.4765, 0, 0.2052]], "relaxed_in": "r²SCAN+rVV10", "starting_structure": "a calculated one from the Alexandria database"}, "values": {"mean_charges_e": {"Ni": 0.48, "Ir": 0.25, "Se": -0.2}, "mean_basin_volumes_Å3": {"Ni": 10.6, "Ir": 17.1, "Se": 21.7}}, "ground_state": {"method": "r²SCAN+rVV10", "program": "our DFT code", "energy_above_hull_meV_per_atom": 21, "magnetic_order": "none"}, "run_times": {"this_property": ["Our DFT code, r²SCAN+rVV10 single point with Bader charges (9 atoms, 540 k-points): 18 s on 16 vCPUs (AMD EPYC)."]}}